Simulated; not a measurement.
{"material": "Pm-3m SmRh(110) on I4/mmm SrGa₄(101)", "family": "joints between two conductors", "design": {"substrate": "SrGa4", "film": "SmRh", "fit": 1}, "method": "One abrupt interface between two stoichiometric slabs in vacuum, at 0 K, with the film strained to the substrate. Indices are on the axes of each space group's standard setting. Each crystal was relaxed beforehand in r²SCAN+rVV10 in VASP. The learned potential PET-MAD ranked its faces and endings, and with D3 chose the arrangement, and but for magnetic metals and some other magnets set the film's thinning and inner displacements and each slab's far face, which DFT holds as they are. r²SCAN+rVV10 in our DFT code (PAW, 480 eV, dipole correction) relaxed up to 6 Å on each side of the interface, and the same atoms of each slab alone, for up to three pairs of endings. The values are those of the pair with the highest work of separation less the cost of its two cuts, which is the potential's less what the bare slabs gain in DFT.", "check_against_measurements": {"summary": "The works were compared with published values for 30 pairs. The 6 pairs of solid elements, whose values rest on estimated surface energies, were 0.27 J/m² off (root mean square), but the 24 of a metal on a carbide, nitride or boride, mostly measured as liquid drops and then raised by 28% (the median by which the solid metals' calculated surface energies exceed their liquids' measured surface tensions), were 1.3 J/m² too high on average, and their differences hardly beat predicting none (1.15 against 1.26 J/m²). The work functions of 41 faces, nearly all of elements, were 0.31 eV off, and 0.11 eV too low on average. Works between other compounds, and the distance, are unchecked. About a fifth of the library was added after this comparison: most of its magnets, ordered alloys and semimetals, every crystal of over 24 atoms, and those with Pr, Nd or a noble gas.", "properties": {"work of separation": {"bar": "missed, with an error in a change of 1.18 J/m², against a bar of 0.45 and 1.44 for predicting no change", "least_change_taken_as_resolved": "1.45 J/m²"}, "contact potential": {"bar": "missed, with an error in a change of 0.41 eV, against a bar of 0.30 and 0.82 for predicting no change", "least_change_taken_as_resolved": "0.45 eV"}}}, "warnings": ["The 4f electrons of Sm are held in the core, as for a trivalent atom, by pslibrary's PAW files with an added f projector that was set by agreement with VASP.", "Nothing tests how far the two crystals would react in time, or whether this interface could be grown. Other faces, endings or oxygen contents can give very different values."], "caution": "Some of these results are doubtful; see the notes after them.", "substrate": {"formula": "SrGa4", "space_group": "I4/mmm", "lattice_lengths_A": [4.405, 4.405, 10.643], "face": "(101)", "cells_in_the_ending": 1, "outer_planes_before_relaxing": "Ga, Ga at 0.5 Å, Ga at 1.5 Å, Ga at 2.0 Å", "on_the_relaxed_bare_face": "each element's outermost atom lies at a depth of 0.0 Å for Ga and 3.0 Å for Sr", "bare_work_function_eV": 4.51}, "film": {"formula": "SmRh", "space_group": "Pm-3m", "lattice_lengths_A": [3.468, 3.468, 3.468], "face": "(110)", "cells_in_the_ending": 1, "outer_planes_before_relaxing": "SmRh, SmRh at 2.5 Å", "on_the_relaxed_bare_face": "each element's outermost atom lies at a depth of 0.0 Å for Sm and 0.3 Å for Rh", "note": "The lattice lengths are the unstrained crystal's, and the bare levels the strained film's.", "bare_work_function_eV": 3.51}, "fit": "6 cells of SmRh(110) on 4 of SrGa₄(101), with [1-11] along [11-1], in 101.5 Å² and 120 atoms; the film is strained by +2.7% and −3.2% in the plane and +0.4% along its normal", "values": {"work_of_separation_J_per_m2": 2.31, "shortest_distance_across_A": 2.45, "contact_potential_eV": -1.0}, "standard_errors": {}, "definitions": {"work_of_separation_J_per_m2": "The energy to part the interface into two relaxed slabs, with the film still strained.", "shortest_distance_across_A": "The shortest distance between an atom of the substrate and one of the film.", "contact_potential_eV": "The film's work function less the substrate's, on the bare faces that join."}, "search": ["the learned potential PET-MAD, with D3's dispersion, relaxed 30 placings of 3 pairs of endings, and has a work of separation of 2.51 J/m² for this one", "SrGa₄ ends, before relaxing and in one cell of its face, in Ga, Ga at 0.5 Å, Ga at 1.5 Å, Ga at 2.0 Å", "SmRh ends, before relaxing and in one cell of its face, in SmRh, SmRh at 2.5 Å", "the potential has no spin, and was given Y in place of Sm"], "other_endings": ["in the same DFT with SrGa₄ ending in Ga, Ga at 0.5 Å, Sr at 1.6 Å, Ga at 2.6 Å, which ranks 0.16 J/m² behind: contact potential −0.71 eV and work of separation 2.25 J/m², with a bare work function of 4.22 eV for SrGa₄ and Rh–Ga nearest across (its joined cell's furthest atom, of Rh, moved 0.95 Å)", "in the same DFT with SrGa₄ ending in Sr, Ga at 1.0 Å, Ga at 1.6 Å, Ga at 2.5 Å, which ranks 0.92 J/m² behind: contact potential +1.21 eV and work of separation 1.39 J/m², with a bare work function of 2.30 eV for SrGa₄ and Rh–Ga nearest across (its joined cell's furthest atom, of Ga, moved 1.60 Å; less sure, for a rearranged joined cell and the start of a reaction or of mixing)"], "bonding": "shortest distance across 2.45 Å (Rh–Ga, the film's atom first); contacts within 1.17 times their covalent radii and 0.7 Å of both atoms' shortest: Rh–Ga 11.8 per nm² at 2.45–2.74 Å, Sm–Ga 18.7 per nm² at 2.99–3.66 Å", "structure": {"cell_A": [[-2.203, 5.759, 0.0], [-15.418, -5.759, 0.0], [0.0, 0.0, 35.84]], "symbols": "Sr Ga Ga Ga Ga Sr Ga Ga Ga Ga Sr Ga Ga Ga Ga Sr Ga Ga Ga Ga Sr Ga Ga Ga Ga Sr Ga Ga Ga Ga Sr Ga Ga Ga Ga Sr Ga Ga Ga Ga Sr Ga Ga Ga Ga Sr Ga Ga Ga Ga Sr Ga Ga Ga Ga Sr Ga Ga Ga Ga Sm Rh Sm Rh Sm Rh Sm Rh Sm Rh Sm Rh Sm Rh Sm Rh Sm Rh Sm Rh Sm Rh Sm Rh Sm Rh Sm Rh Sm Rh Sm Rh Sm Rh Sm Rh Sm Rh Sm Rh Sm Rh Sm Rh Sm Rh Sm Rh Sm Rh Sm Rh Sm Rh Sm Rh Sm Rh Sm Rh", "substrate_atoms": 60, "positions_from_the_learned_potential_A": [[-11.02, 0.56, 6.81], [-8.81, -1.83, 7.35], [-8.81, 2.73, 8.03], [-8.81, 0.33, 9.1], [-6.61, -1.0, 9.65], [-11.02, 2.37, 10.65], [-8.81, -0.07, 11.69], [-6.61, -1.37, 12.23], [-8.82, 2.06, 13.15], [-11.01, 0.79, 13.74], [-8.79, -1.67, 14.74], [-8.66, 1.46, 15.71], [-10.95, 0.39, 16.36], [-6.42, -2.15, 17.1], [-8.59, -3.18, 17.69], [-6.61, 0.56, 6.81], [-6.61, 3.93, 7.35], [-4.41, 2.73, 8.03], [-4.41, 0.33, 9.1], [-4.41, 4.76, 9.65], [-6.61, 2.37, 10.65], [-4.41, -0.07, 11.69], [-4.41, 4.39, 12.23], [-4.42, 2.06, 13.07], [-6.6, 0.73, 13.71], [-6.51, 3.9, 14.71], [-4.17, 1.33, 15.51], [-6.29, 0.16, 16.29], [-4.48, 3.2, 17.21], [-6.84, 2.02, 17.83], [-2.21, 0.56, 6.81], [-2.2, 3.93, 7.35], [-15.42, -3.03, 8.03], [-15.42, -5.43, 9.1], [-15.42, -1.0, 9.65], [-2.21, 2.37, 10.65], [-2.2, 5.69, 11.69], [-15.42, -1.37, 12.23], [-15.52, -3.67, 13.34], [-2.28, 0.72, 13.77], [-2.26, 4.12, 14.76], [-15.59, -3.91, 16.03], [-2.67, 5.38, 17.72], [-15.48, -1.55, 17.48], [-2.5, 1.3, 17.45], [-15.42, 0.56, 6.81], [-13.22, -1.83, 7.35], [-11.01, -3.03, 8.03], [-13.22, 0.33, 9.1], [-11.02, -1.0, 9.65], [-13.22, -3.39, 10.65], [-13.22, -0.07, 11.69], [-11.01, -1.37, 12.23], [-11.06, -3.65, 13.27], [-13.3, -4.92, 13.66], [-13.26, -1.45, 14.67], [-10.96, -3.92, 15.88], [-15.46, 0.55, 16.22], [-11.01, -1.83, 17.52], [-13.32, -2.94, 17.38], [-7.49, -0.59, 29.03], [-8.59, 2.28, 28.81], [-6.94, 1.81, 26.63], [-9.14, -0.11, 26.72], [-7.49, -0.59, 24.28], [-8.59, 2.29, 24.28], [-6.96, 1.89, 21.8], [-9.14, -0.08, 21.86], [-7.57, -0.53, 19.38], [-8.78, 2.46, 19.49], [-10.8, 0.37, 29.03], [-9.69, -2.52, 28.81], [-8.04, -2.99, 26.63], [-12.45, 0.85, 26.72], [-10.79, 0.37, 24.28], [-9.69, -2.51, 24.28], [-8.04, -2.94, 21.93], [-12.47, 0.83, 21.86], [-10.82, 0.33, 19.6], [-9.8, -2.51, 19.7], [-15.2, -3.47, 29.03], [-16.3, -0.6, 28.81], [-14.65, -1.07, 26.63], [-1.43, 2.77, 26.72], [-15.2, -3.47, 24.28], [-16.3, -0.59, 24.28], [-14.61, -1.11, 21.92], [-1.38, 2.71, 21.98], [-15.19, -3.61, 19.6], [-16.3, -0.64, 19.67], [-11.9, -4.43, 29.03], [-13.0, -1.56, 28.81], [-11.34, -2.03, 26.63], [-13.55, -3.95, 26.72], [-11.9, -4.43, 24.28], [-13.0, -1.55, 24.28], [-11.37, -2.1, 21.94], [-13.5, -4.05, 21.85], [-14.06, 1.11, 19.32], [-12.91, -1.72, 19.55], [-3.09, 3.25, 29.03], [-1.98, 0.36, 28.81], [-0.33, -0.11, 26.63], [-4.74, 3.73, 26.72], [-3.09, 3.25, 24.28], [-1.98, 0.37, 24.28], [-2.51, 5.63, 22.03], [-4.79, 3.82, 21.89], [-3.01, 3.25, 19.75], [-1.95, 0.4, 19.71], [-4.19, -1.55, 29.03], [-5.29, 1.32, 28.81], [-3.63, 0.85, 26.63], [-5.84, -1.07, 26.72], [-4.19, -1.55, 24.28], [-5.29, 1.33, 24.28], [-3.68, 0.85, 22.0], [-5.88, -0.99, 21.76], [-4.15, -1.27, 19.35], [-5.21, 1.43, 19.63]], "relaxed_positions_A": [[-11.02, 0.56, 6.81], [-8.81, -1.83, 7.35], [-8.81, 2.73, 8.03], [-8.81, 0.33, 9.1], [-6.61, -1.0, 9.65], [-11.02, 2.37, 10.65], [-8.81, -0.07, 11.69], [-6.61, -1.37, 12.23], [-8.8, 2.05, 13.13], [-11.0, 0.79, 13.76], [-8.78, -1.7, 14.73], [-8.65, 1.41, 15.7], [-10.95, 0.35, 16.37], [-6.4, -2.21, 17.08], [-8.61, -3.21, 17.67], [-6.61, 0.56, 6.81], [-6.61, 3.93, 7.35], [-4.41, 2.73, 8.03], [-4.41, 0.33, 9.1], [-4.41, 4.76, 9.65], [-6.61, 2.37, 10.65], [-4.41, -0.07, 11.69], [-4.41, 4.39, 12.23], [-4.4, 2.05, 13.07], [-6.59, 0.73, 13.72], [-6.5, 3.89, 14.71], [-4.16, 1.29, 15.52], [-6.3, 0.11, 16.27], [-4.44, 3.18, 17.19], [-6.77, 1.99, 17.82], [-2.21, 0.56, 6.81], [-2.2, 3.93, 7.35], [-15.42, -3.03, 8.03], [-15.42, -5.43, 9.1], [-15.42, -1.0, 9.65], [-2.21, 2.37, 10.65], [-2.2, 5.69, 11.69], [-15.42, -1.37, 12.23], [-15.51, -3.68, 13.32], [-2.27, 0.72, 13.78], [-2.25, 4.12, 14.74], [-15.6, -3.89, 16.04], [-2.72, 5.35, 17.74], [-15.62, -1.54, 17.5], [-2.41, 1.44, 17.46], [-15.42, 0.56, 6.81], [-13.22, -1.83, 7.35], [-11.01, -3.03, 8.03], [-13.22, 0.33, 9.1], [-11.02, -1.0, 9.65], [-13.22, -3.39, 10.65], [-13.22, -0.07, 11.69], [-11.01, -1.37, 12.23], [-11.05, -3.67, 13.25], [-13.29, -4.91, 13.68], [-13.25, -1.44, 14.67], [-10.95, -3.97, 15.89], [-15.49, 0.58, 16.25], [-11.0, -1.87, 17.54], [-13.37, -2.85, 17.4], [-7.5, -0.61, 29.26], [-8.6, 2.26, 29.03], [-6.94, 1.79, 26.86], [-9.15, -0.14, 26.94], [-7.5, -0.61, 24.51], [-8.6, 2.27, 24.51], [-6.97, 1.89, 21.91], [-9.13, -0.12, 21.97], [-7.59, -0.57, 19.37], [-8.75, 2.43, 19.49], [-10.8, 0.35, 29.26], [-9.7, -2.54, 29.03], [-8.05, -3.01, 26.86], [-12.45, 0.82, 26.94], [-10.8, 0.35, 24.51], [-9.7, -2.53, 24.51], [-8.03, -2.96, 22.07], [-12.44, 0.78, 21.96], [-10.78, 0.32, 19.67], [-9.77, -2.54, 19.73], [-15.21, -3.49, 29.26], [-16.31, -0.62, 29.03], [-14.65, -1.09, 26.86], [-1.44, 2.74, 26.94], [-15.21, -3.49, 24.51], [-16.31, -0.61, 24.51], [-14.61, -1.12, 22.05], [-1.38, 2.68, 22.11], [-15.16, -3.63, 19.66], [-16.34, -0.62, 19.73], [-11.9, -4.45, 29.26], [-13.0, -1.58, 29.03], [-11.35, -2.05, 26.86], [-13.55, -3.97, 26.94], [-11.9, -4.45, 24.51], [-13.0, -1.57, 24.51], [-11.37, -2.16, 22.05], [-13.48, -4.1, 21.94], [-14.02, 1.0, 19.24], [-12.81, -1.76, 19.59], [-3.09, 3.23, 29.26], [-1.99, 0.34, 29.03], [-0.34, -0.13, 26.86], [-4.74, 3.7, 26.94], [-3.09, 3.23, 24.51], [-1.99, 0.35, 24.51], [-2.53, 5.63, 22.18], [-4.83, 3.83, 22.0], [-3.05, 3.25, 19.85], [-2.0, 0.42, 19.72], [-4.19, -1.57, 29.26], [-5.29, 1.3, 29.03], [-3.64, 0.83, 26.86], [-5.85, -1.1, 26.94], [-4.19, -1.57, 24.51], [-5.29, 1.31, 24.51], [-3.7, 0.82, 22.15], [-5.91, -0.99, 21.83], [-4.19, -1.21, 19.31], [-5.23, 1.41, 19.69]], "largest_force_eV_per_A": 0.029}, "notes_on_the_results": {"known_limit": "Where our DFT code holds a lanthanide's 4f shell in the core, it uses pslibrary's PAW files with an added f projector. That projector was set by agreement with VASP, so a repeat in VASP isn't wholly independent. ", "warnings": ["The joined cell has rearranged, moving an atom of Ga in SrGa₄ by 2.3 Å, and another search could end elsewhere."]}, "run_times": ["structure search with the learned potential PET-MAD and D3 (120 atoms): 134 s on 16 vCPUs (AMD EPYC).", "r²SCAN+rVV10 relaxation of a slab in our DFT code, 7 runs (60 to 120 atoms): 83 to 1,406 s each on 16 vCPUs (Intel Xeon).", "r²SCAN+rVV10 single point of a slab in our DFT code, 7 runs (60 to 120 atoms): 30 to 678 s each on 16 vCPUs (AMD EPYC, Intel Xeon)."]}